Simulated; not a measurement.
{"formula": "Sr2InHfO6", "space_group": "P2_1/c", "property": "electric field gradients and quadrupole couplings", "method": {"name": "r²SCAN", "program": "dft", "known_error": "In our tests on 74 crystals, none a known magnet or with a U, 83 quadrupole couplings lay typically 10% from the measured ones, but small ones can be far off, and in four salts with nearly degenerate d orbitals Fe's Mössbauer splittings were mostly 1.6 to 3 times too large."}, "notes": ["The gradients are for atoms at rest. Vzz is the tensor's principal value of largest size. A coupling is the size of eQVzz/h, for the isotope's tabulated quadrupole moment Q (Stone, IAEA, INDC(NDS)-0833, 2021). A site's number counts its element's sites in the structure's order.", "Spin–orbit coupling is left out, which can move the gradients at and beside In and Hf. In our tests it moved some heavy elements' by next to nothing, and Bi's in Bi₂Se₃ by over half.", "The gradients are those of the magnetic state, whose order, uneven filling of the orbitals or slight distortion can give a site a gradient or an asymmetry that the structure's symmetry forbids. Where it makes a site's atoms differ, the largest is given. An NQR line leaves out the hyperfine field of that order, which would split it.", "The remaining notes are on the crystal's structure and ground state.", "r²SCAN can give a metal moments that are too large, or that the real one lacks, and can choose the wrong order."], "caution": "Some of these results are doubtful; see the notes after them.", "values": {"sites": {"Sr": {"Vzz_1e21_V_per_m2": -4.16, "asymmetry": 0.48, "isotope": "87Sr", "quadrupole_coupling_size_MHz": 30.7, "highest_NQR_line_MHz": 5.02}, "In": {"Vzz_1e21_V_per_m2": 1.22, "asymmetry": 0.6, "Vzz_axis": "at 59° to its shortest bond (to O)", "isotope": "115In", "quadrupole_coupling_size_MHz": 22.8, "highest_NQR_line_MHz": 3.69}, "Hf": {"Vzz_1e21_V_per_m2": 2.48, "asymmetry": 0.09, "isotope": "177Hf", "quadrupole_coupling_size_MHz": 202, "highest_NQR_line_MHz": 43.3}, "O1": {"Vzz_1e21_V_per_m2": 5.02, "asymmetry": 0.03, "isotope": "17O", "quadrupole_coupling_size_MHz": 3.11, "highest_NQR_line_MHz": 0.932}, "O2": {"Vzz_1e21_V_per_m2": 4.64, "asymmetry": 0.14, "isotope": "17O", "quadrupole_coupling_size_MHz": 2.87, "highest_NQR_line_MHz": 0.858}, "O3": {"Vzz_1e21_V_per_m2": 4.82, "asymmetry": 0.37, "isotope": "17O", "quadrupole_coupling_size_MHz": 2.98, "highest_NQR_line_MHz": 0.872}}}, "structure": {"cell": {"a": 5.795, "b": 5.851, "c": 10.043, "beta": 125.16}, "sites": [["Sr", "4e", 0.2408, 0.0356, 0.749], ["In", "2a", 0, 0, 0], ["Hf", "2d", 0.5, 0, 0.5], ["O", "4e", 0.178, 0.2085, 0.4609], ["O", "4e", 0.2512, 0.7184, 0.4585], ["O", "4e", 0.3312, 0.0215, 0.2547]], "relaxed_in": "r²SCAN", "starting_structure": "a calculated one from the Alexandria database"}, "ground_state": {"method": "r²SCAN", "program": "dft", "energy_above_hull_meV_per_atom": 106, "magnetic_order": "ferromagnetic"}, "notes_on_the_results": {"notes": ["By Löwdin's projections, In's p orbital along the axis of Vzz holds 0.41 electrons, and the two across it 0.42 each on average. These counts move charge from anions to cations, so they compare only between sites with like neighbours, and to about 0.03 electron. In our tests an imbalance of under 0.2 electron followed the gradient poorly.", "At Sr, Hf, O1, O2 and O3, a coarser mesh of k-points may change the gradient by up to a quarter, or by 0.04 × 10²¹ V/m² where it is small.", "The remaining notes are on the crystal's structure and ground state.", "The crystal's carriers and moments are those of holes in its anions' p bands. A functional without exact exchange spreads such holes too far, and so can a hybrid on the same symmetric structure. A real crystal would probably trap them, on single anions or in bonds between two, and not be a magnetic metal."]}, "run_times": {"this_property": ["r²SCAN single point with electric field gradients, 2 runs (20 atoms, spin-polarised): 68 s (336 k-points) and 2.1 min (672 k-points) on 16 vCPUs (AMD EPYC).", "r²SCAN single point (20 atoms, 336 k-points, spin-polarised): 90 s on 16 vCPUs (AMD EPYC).", "Together these used 76 vCPU-minutes."]}}